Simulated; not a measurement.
{"formula": "Sc2ZrF11", "space_group": "Ibam", "property": "refractive index and optical absorption", "method": {"name": "r²SCAN by independent particles, moved to HSE06's gap, without excitons, local fields, phonons or spin–orbit coupling", "program": "dft", "known_error": "We have no test on magnets, and in our tests on 54 other crystals with direct gaps over 1.2 eV, it missed the refractive index measured below the gap by 3% on average."}, "notes": ["The onsets share the error of HSE06's gap. We have no test on such magnets, and in our tests on 44 magnetic insulators of 3d metals HSE06 missed the measured gap by 0.7 eV on average.", "Coordinates of k are in the reciprocal axes of the conventional cell.", "The remaining notes are on the crystal's structure and ground state.", "Where the moments lie on non-metals, the gap in r²SCAN can be far narrower than a hybrid functional's.", "r²SCAN can choose the wrong magnetic order, or give one to a crystal that really has none."], "caution": "Some of these results are doubtful; see the notes after them.", "values": {"refractive_index_at_long_wavelengths": 1.63, "electronic_permittivity": 2.66, "refractive_index_at_589_nm": 1.7, "refractive_index_at_589_nm_by_polarisation": {"along a": 1.62, "along b": 1.94, "along c": 1.52}, "birefringence_at_long_wavelengths": 0.289, "birefringence_at_589_nm": 0.421, "abbe_number": 7.8, "onset_of_direct_absorption_at_1_per_μm_eV": 2.94, "onset_above_band_gap_eV": 0.18, "onset_of_direct_absorption_at_10_per_μm_eV": 3.15, "direct_absorption_at_589_nm_per_μm": 0, "efficiency_of_an_ideal_solar_cell_0.5_μm_thick_by_direct_absorption_percent": 4.8}, "structure": {"cell": {"a": 7.663, "b": 9.614, "c": 10.229}, "sites": [["Sc", "8j", 0.1611, 0.3062, 0], ["Zr", "4a", 0, 0, 0.25], ["F", "4d", 0.5, 0, 0], ["F", "8j", 0.1096, 0.6938, 0], ["F", "16k", 0.101, 0.1694, 0.1437], ["F", "16k", 0.2098, 0.0763, 0.3657]], "relaxed_in": "r²SCAN", "starting_structure": "a calculated one from the Alexandria database"}, "ground_state": {"method": "r²SCAN", "program": "dft", "energy_above_hull_meV_per_atom": 70, "magnetic_order": "ferromagnetic", "kind_of_order_is_decided_in_this_method": false}, "notes_on_the_results": {"notes": ["Every transition is moved up by 1.58 eV, which makes the least direct gap 2.78 eV, as in HSE06. That is also its band gap, to within 0.02 eV.", "The transition across r²SCAN's least direct gap, at the zone-boundary point k = (0, 0, 1), is forbidden or nearly so: its Kane energy 2|p|²/m is under 0.01 eV. No transition at that point up to 3.0 eV higher has a mean Kane energy of 1 eV.", "Some polarisation reaches 1 per μm at 2.94 eV, and at 3.13 eV all of them do, a spread of 0.20 eV. By axis, it is first reached at 3.13 eV along a, 2.94 eV along b and 2.94 eV along c. In between, the strongest absorption falls back to 1.5 per μm, at 3.01 eV.", "Up to 10 eV, the mean ε₂, smoothed by 0.1 eV, has peaks of 2.4 at 3.4 eV, 0.51 at 4.8 eV and 2.3 at 9.2 eV.", "Sunlight (AM1.5G) offers 3.4 mA/cm² above the band gap of 2.77 eV, of which a film 500 nm thick on a mirror, with no reflection at its front, absorbs 2.1. With only the radiative loss of a perfect absorber with that gap, a film's efficiency would be 4.8%. That is as uncertain as the absorption near the edge.", "The shift exceeds the gap that it corrects, so the strength of the absorption near the edge is uncertain. Where that absorption is strong, the index is uncertain too, even at long wavelengths. In a magnet one shift for all transitions is crude, and those within an ion's own shell, which colour many such crystals, are missing.", "The remaining notes are on the crystal's structure and ground state.", "The magnetic order is undecided, since the lowest states are too close to rank with confidence."]}, "run_times": {"this_property": ["HSE06 single point with band energies (28 atoms, 3×3×3 k-mesh, bands at 7 k-points, spin-polarised): 74 s on 16 vCPUs (AMD EPYC).", "r²SCAN single point with independent-particle optics (28 atoms, 96 k-points, 48-point k-mesh for the optics, 224 bands, k·p interpolation between the k-points, spin-polarised): 48 s on 16 vCPUs (AMD EPYC).", "r²SCAN single point with independent-particle optics (28 atoms, 96 k-points, 1 k-point for the optics, 66 empty bands, spin-polarised): 49 s on 16 vCPUs (AMD EPYC).", "Together these used 46 vCPU-minutes."]}}